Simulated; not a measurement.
{"formula": "MnInCr2O6", "space_group": "P1", "property": "altermagnetism and spin splitting", "method": {"name": "r²SCAN+U (U = 1.7 eV on Mn and 1 eV on Cr)", "program": "dft", "known_error": "Its classing of a given order agreed with a second analysis for all 137 antiferromagnets in our tests, so it is as sure as the calculated order and structure."}, "notes": ["These values belong to the calculated collinear order, which may well not be the real one, and another order would have others.", "The remaining notes are on the crystal's structure and ground state.", "In our tests on oxides, the gap in r²SCAN with a U missed measured ones by 0.5 eV on average, and was about as often too wide as too narrow.", "r²SCAN+U can choose the wrong magnetic order, or give one to a crystal that really has none."], "values": {"is_altermagnet": false, "largest_spin_moment_within_a_sphere_μB": 3.41}, "structure": {"cell": {"a": 5.104, "b": 5.131, "c": 5.41, "alpha": 62.08, "beta": 63.43, "gamma": 61.38}, "sites": [["Mn", "1a", 0, 0, 0], ["In", "1a", 0.491, 0.4871, 0.5351], ["Cr", "1a", 0.2044, 0.2034, 0.3921], ["Cr", "1a", 0.6962, 0.6982, 0.908], ["O", "1a", 0.0674, 0.4019, 0.7084], ["O", "1a", 0.2999, 0.9269, 0.1764], ["O", "1a", 0.4313, 0.8316, 0.6691], ["O", "1a", 0.5749, 0.3242, 0.1839], ["O", "1a", 0.8312, 0.0683, 0.6983], ["O", "1a", 0.9254, 0.5991, 0.182]], "relaxed_in": "r²SCAN+U (U = 1.7 eV on Mn and 1 eV on Cr)", "starting_structure": "a calculated one from the Alexandria database"}, "ground_state": {"method": "r²SCAN+U", "program": "dft", "energy_above_hull_meV_per_atom": 69, "magnetic_order": "antiferromagnetic"}, "notes_on_the_results": {"notes": ["In the calculated order, spins are opposed in all of the Cr1–Mn pairs at 2.78 Å and in all of the Cr2–Mn pairs at 2.96 Å. An element's sites are numbered as they come in the structure. The real crystal's pattern can be another.", "It isn't an altermagnet, since a translation takes one spin's atoms to the other's, which makes the two spins' bands the same at every k-point. None of the orders that were searched is one."]}}